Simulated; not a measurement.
{"formula": "MgZrN2", "space_group": "I4_1/amd", "property": "effective masses", "method": {"name": "r²SCAN without spin–orbit coupling or phonons, as the bare bands' conductivity masses, averaged over each edge's carriers at 300 K", "program": "The DFT code and BoltzTraP2 26.3.1", "known_error": "In our tests against HSE06 with spin–orbit coupling, r²SCAN's mean masses were 8% off for the electrons of 12 semiconductors and 13% off for the holes of nine, which were mostly too light."}, "notes": ["A carrier's mass is the harmonic mean over directions.", "The distance to the next band is the least at one k-point, among the states within 0.1 eV of the edge.", "Spin–orbit coupling splits a degenerate valence top, and can make the holes' density-of-states mass lighter."], "values": {"electron_mass_mₑ": 0.29, "electron_masses_by_direction_mₑ": {"in the ab plane": 0.21, "along c": 1.5}, "electron_density_of_states_mass_mₑ": 0.4, "effective_density_of_conduction_states_at_300_K_per_cm3": 6.3e+18, "conduction_bottom_at": "Γ", "distance_to_the_next_conduction_band_eV": 1.84, "hole_mass_mₑ": 0.6, "hole_masses_by_direction_mₑ": {"in the ab plane": 0.52, "along c": 0.92}, "hole_density_of_states_mass_mₑ": 1.3, "effective_density_of_valence_states_at_300_K_per_cm3": 3.7e+19, "valence_top_at": "Γ", "distance_to_the_next_valence_band_eV": 0.0}, "structure": {"origin_choice": 2, "cell": {"a": 4.457, "c": 9.209}, "sites": [["Mg", "4a", 0, 0.75, 0.125], ["Zr", "4b", 0, 0.25, 0.375], ["N", "8e", 0, 0.25, 0.1347]], "relaxed_in": "r²SCAN", "starting_structure": "a calculated one from the Materials Project"}, "ground_state": {"method": "r²SCAN", "program": "dft", "energy_above_hull_meV_per_atom": 0, "magnetic_order": "none"}, "notes_on_the_results": {"notes": ["Two bands meet at the valence top.", "The remaining notes are on the crystal's structure and ground state.", "At its size, the gap in r²SCAN is typically 20 to 40% too narrow, by our tests, and can be under half the real one."]}, "run_times": {"this_property": ["r²SCAN single point with band energies, 7 runs (8 atoms, 5×5×5 k-mesh): from 2 s (bands at 1 k-point) to 14 s (bands at 238 k-points) on 4 vCPUs, summing to 62 s.", "BoltzTraP2, band interpolation and Boltzmann transport (8 atoms, 4 bands, 662 irreducible k-points): 42 s on 4 vCPUs (AMD EPYC).", "Together these used 6.9 vCPU-minutes."]}}